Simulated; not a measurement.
{"formula": "Ti3Al5", "space_group": "Cmmm", "property": "electric field gradients and quadrupole couplings", "method": {"name": "r²SCAN", "program": "dft", "known_error": "In our tests on 74 crystals, none a known magnet or with a U, 83 quadrupole couplings lay typically 10% from the measured ones, but small ones can be far off, and in four salts with nearly degenerate d orbitals Fe's Mössbauer splittings were mostly 1.6 to 3 times too large."}, "notes": ["The gradients are for atoms at rest. Vzz is the tensor's principal value of largest size. A coupling is the size of eQVzz/h, for the isotope's tabulated quadrupole moment Q (Stone, IAEA, INDC(NDS)-0833, 2021). A site's number counts its element's sites in the structure's order.", "The gradients are those of the magnetic state, whose order, uneven filling of the orbitals or slight distortion can give a site a gradient or an asymmetry that the structure's symmetry forbids. Where it makes a site's atoms differ, the largest is given. An NQR line leaves out the hyperfine field of that order, which would split it."], "caution": "Some of these results are doubtful; see the notes after them.", "structure": {"cell": {"a": 7.928, "b": 8.216, "c": 3.9}, "sites": [["Ti", "2a", 0, 0, 0], ["Ti", "4h", 0.2574, 0, 0.5], ["Al", "2b", 0.5, 0, 0], ["Al", "4e", 0.25, 0.25, 0], ["Al", "4j", 0, 0.2427, 0.5]], "relaxed_in": "r²SCAN", "starting_structure": "a calculated one from the Alexandria database"}, "values": {"sites": {"Ti1": {"Vzz_1e21_V_per_m2": -1.24, "asymmetry": 0.97, "isotope": "49Ti", "quadrupole_coupling_size_MHz": 7.39, "highest_NQR_line_MHz": 1.42}, "Ti2": {"Vzz_1e21_V_per_m2": 1.97, "asymmetry": 0.01, "isotope": "49Ti", "quadrupole_coupling_size_MHz": 11.8, "highest_NQR_line_MHz": 2.52}, "Al1": {"Vzz_1e21_V_per_m2": 2.59, "asymmetry": 0.21, "Vzz_axis": "along b", "isotope": "27Al", "quadrupole_coupling_size_MHz": 9.16, "highest_NQR_line_MHz": 2.73}, "Al2": {"Vzz_1e21_V_per_m2": -2.48, "asymmetry": 0.69, "Vzz_axis": "at 72° to its shortest bond (to Al)", "isotope": "27Al", "quadrupole_coupling_size_MHz": 8.78, "highest_NQR_line_MHz": 2.45}, "Al3": {"Vzz_1e21_V_per_m2": -1.75, "asymmetry": 0.67, "Vzz_axis": "along b", "isotope": "27Al", "quadrupole_coupling_size_MHz": 6.21, "highest_NQR_line_MHz": 1.74}}}, "ground_state": {"method": "r²SCAN", "program": "dft", "energy_above_hull_meV_per_atom": 38, "magnetic_order": "ferromagnetic"}, "notes_on_the_results": {"notes": ["By Löwdin's projections, Al1's p orbital along the axis of Vzz holds 0.62 electrons, and the two across it 0.80 each on average; Al2's p orbital along the axis of Vzz holds 0.95 electrons, and the two across it 0.73 each on average; Al3's p orbital along the axis of Vzz holds 0.91 electrons, and the two across it 0.75 each on average. These counts move charge from anions to cations, so they compare only between sites with like neighbours, and to about 0.03 electron. In our tests such counts followed large changes of a gradient, but not always those of about 10%.", "At Ti1 and Ti2, a coarser mesh of k-points may change the gradient by up to a quarter, or by 0.04 × 10²¹ V/m² where it is small.", "Where the asymmetry is near 1, Vzz's sign and axis say little.", "The remaining notes are on the crystal's structure and ground state.", "Another structure of this formula, one from Alexandria in space group I4/mmm, lies 30 meV per atom below the crystal.", "DFT often gives a metal weak moments that the real one lacks, so this one's may not be real."]}, "run_times": {"this_property": ["r²SCAN single point with electric field gradients, 2 runs (8 atoms, spin-polarised): 31 s (1,408 k-points) and 63 s (3,146 k-points) on 16 vCPUs (Intel Xeon).", "r²SCAN single point (8 atoms, 672 k-points, spin-polarised): 9 s on 16 vCPUs (AMD EPYC).", "Together these used 27 vCPU-minutes."]}}